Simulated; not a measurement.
{"formula": "Ca2GaRhO5", "space_group": "Cmc2_1", "property": "band gap", "method": {"name": "HSE06, without phonons or spin–orbit coupling, but for the values that name the coupling", "program": "dft"}, "notes": ["If this gap lies between the filled and the empty d levels of Rh, excitations within that shell can absorb light far below it."], "structure": {"cell": {"a": 3.219, "b": 12.875, "c": 10.188}, "sites": [["Ca", "4a", 0, 0.0976, 0], ["Ca", "4a", 0, 0.1455, 0.3691], ["Ga", "4a", 0, 0.466, 0.2206], ["Rh", "4a", 0, 0.2193, 0.642], ["O", "4a", 0, 0.0616, 0.6294], ["O", "4a", 0, 0.2726, 0.011], ["O", "4a", 0, 0.3085, 0.2651], ["O", "4a", 0, 0.3823, 0.6697], ["O", "4a", 0, 0.4961, 0.8931]], "relaxed_in": "r²SCAN", "starting_structure": "a calculated one from the Alexandria database"}, "values": {"band_gap_eV": 3.32, "gap_type": "direct", "valence_top_at": "Γ", "conduction_bottom_at": "Γ", "least_direct_gap_eV": 3.32, "band_gap_with_spin_orbit_eV": 3.32}, "ground_state": {"method": "r²SCAN", "program": "dft", "energy_above_hull_meV_per_atom": 28, "band_gap_eV": 1.86, "magnetic_order": "none"}, "notes_on_the_results": {"notes": ["Spin–orbit coupling doesn't change the gap in r²SCAN on this structure, and so is taken not to change HSE06's."], "on_the_method": {"known_error": "In our tests on 13 compounds of Ru, Rh or Os without moments, to which it gave under 2.3 eV, HSE06's gap was always wider than the measured one, by 0.35 eV on average."}}, "run_times": {"this_property": ["HSE06 single point with band energies (18 atoms, 81 k-points, bands at 8 k-points): 66 s on 16 vCPUs (AMD EPYC).", "r²SCAN+SOC single point with band energies (18 atoms, 81 k-points, with a search for the band edges over many further k-points): 72 s on 16 vCPUs (AMD EPYC).", "Together these used 37 vCPU-minutes.", "Of these, the runs added for a study of the band edges with spin–orbit coupling (methods run: r²SCAN+SOC) used 19 vCPU-minutes.", "A calculation may also rest on runs that weren't added for it."]}}